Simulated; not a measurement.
{"series": "A free film of non-polar orthorhombic (Pbcn) Hf0.5Zr0.5O2 with (010) faces, 6 layers of cations thick, at its crystal's own lattice, with both faces ended alike", "what_changes": "the ending", "about": "These values are gathered from the members' own records, and the series may have further members that aren't given here. A pair of members is compared in the methods that have both. The methods disagree on it if two put it in opposite orders, each by more than any stated margin, and it's otherwise too close to tell if one is within that margin. Signs are counted likewise. A percentage is null where the mean size is within the margin. Agreement between methods doesn't show that they're right.", "quantities": [{"quantity": "the film's gap, in eV", "methods_and_checks": [{"for": ["bare"], "about": "Single points, in VASP unless another code is named, on r²SCAN+rVV10 structures that the learned potential PET-MAD searched, at 0 K with static nuclei. One-shot HSE06 is HSE06's energy and levels on r²SCAN+rVV10's orbitals, without self-consistency. The crystals' ionisation energies in HSE06, one-shot or self-consistent, against 9 from photoemission on oxides and GaN: 7% off on average (our mark is 10%), and 3 are too large in size; the changes between them are 71% off (mark 50%), and 24 of 27 go the right way. This missed our marks. A search with twice the effort, from another seed, found a lower form, by over 0.02 J/m², in 0 of 40 bare films that keep their phase. The largest gain was 0.00 J/m², or 0% of their mean surface energy. The records give the forms so found, but a film with no such start may have missed as much. One-shot gaps are wider than self-consistent ones by 10% in TiO2, 32% in CeO2, and within 5% of them in our other compounds that had both."}, {"for": ["1 × (H2O taken up) on each face", "2 × (H2O taken up) on each face"], "about": "Single points, in VASP unless another code is named, on r²SCAN+rVV10 structures that the learned potential PET-MAD searched, at 0 K with static nuclei. One-shot HSE06 is HSE06's energy and levels on r²SCAN+rVV10's orbitals, without self-consistency. The crystals' ionisation energies in HSE06, one-shot or self-consistent, against 9 from photoemission on oxides and GaN: 7% off on average (our mark is 10%), and 3 are too large in size; the changes between them are 71% off (mark 50%), and 24 of 27 go the right way. This missed our marks. A search with twice the effort, from another seed, found a lower form, by over 0.02 J/m², in 3 of 34 films with an ending or moved ions that keep their phase. The largest gain was 0.09 J/m², or 8% of their mean surface energy. The records give the forms so found, but a film with no such start may have missed as much. With hydrogen on the faces, the levels depend on which of several nearly tied arrangements is lowest. In 33 of our first 94 watered films with several forms, those within 0.1 eV of each other differed by over 0.5 eV in the vacuum's step, and by up to 1.9 eV, or 30% of an ionisation energy. One-shot gaps are wider than self-consistent ones by 10% in TiO2, 32% in CeO2, and within 5% of them in our other compounds that had both."}], "members": [{"member": "bare", "note": "A film that we count as having left this phase is 0.08 J/m² lower in r²SCAN+rVV10.", "r²SCAN+rVV10": 3.86, "one-shot HSE06": 5.1, "HSE06": 4.99}, {"member": "1 × (H2O taken up) on each face", "note": "A film that we count as having left this phase is 0.30 J/m² lower in r²SCAN+rVV10. Any faces with which it leaves its phase are passed over, so its faces needn't be those that it has at other thicknesses. The bare film that its change counts from is only metastable, 0.08 J/m² over one that has left the phase, in r²SCAN+rVV10.", "r²SCAN+rVV10": 4.12, "one-shot HSE06": 5.4, "HSE06": 5.25}, {"member": "2 × (H2O taken up) on each face", "note": "A film that we count as having left this phase is 0.31 J/m² lower in r²SCAN+rVV10. Any faces with which it leaves its phase are passed over, so its faces needn't be those that it has at other thicknesses. The bare film that its change counts from is only metastable, 0.08 J/m² over one that has left the phase, in r²SCAN+rVV10.", "r²SCAN+rVV10": 4.84, "one-shot HSE06": 6.09, "HSE06": 5.99}], "agreement": {"margin": 0.05, "all methods": {"on_each_member's_sign": {"agree": 3, "disagree": 0}, "on_each_pair's_order": {"agree": 3, "disagree": 0}}, "one-shot HSE06 against r²SCAN+rVV10": {"on_each_member's_sign": {"agree": 3, "disagree": 0}, "on_each_pair's_order": {"agree": 3, "disagree": 0}, "mean_difference": 1.26, "mean_absolute_difference_as_percent_of_the_mean_size": 29.4, "mean_absolute_difference_in_changes_between_members_as_percent_of_their_mean_size": 4.1}, "HSE06 against r²SCAN+rVV10": {"on_each_member's_sign": {"agree": 3, "disagree": 0}, "on_each_pair's_order": {"agree": 3, "disagree": 0}, "mean_difference": 1.14, "mean_absolute_difference_as_percent_of_the_mean_size": 26.6, "mean_absolute_difference_in_changes_between_members_as_percent_of_their_mean_size": 2.0}}}, {"quantity": "the crystal's ionisation energy through the film's faces, as their mean, in eV", "methods_and_checks": [{"for": ["bare"], "about": "Single points, in VASP unless another code is named, on r²SCAN+rVV10 structures that the learned potential PET-MAD searched, at 0 K with static nuclei. One-shot HSE06 is HSE06's energy and levels on r²SCAN+rVV10's orbitals, without self-consistency. The crystals' ionisation energies in HSE06, one-shot or self-consistent, against 9 from photoemission on oxides and GaN: 7% off on average (our mark is 10%), and 3 are too large in size; the changes between them are 71% off (mark 50%), and 24 of 27 go the right way. This missed our marks. A search with twice the effort, from another seed, found a lower form, by over 0.02 J/m², in 0 of 40 bare films that keep their phase. The largest gain was 0.00 J/m², or 0% of their mean surface energy. The records give the forms so found, but a film with no such start may have missed as much. One-shot gaps are wider than self-consistent ones by 10% in TiO2, 32% in CeO2, and within 5% of them in our other compounds that had both."}, {"for": ["1 × (H2O taken up) on each face", "2 × (H2O taken up) on each face"], "about": "Single points, in VASP unless another code is named, on r²SCAN+rVV10 structures that the learned potential PET-MAD searched, at 0 K with static nuclei. One-shot HSE06 is HSE06's energy and levels on r²SCAN+rVV10's orbitals, without self-consistency. The crystals' ionisation energies in HSE06, one-shot or self-consistent, against 9 from photoemission on oxides and GaN: 7% off on average (our mark is 10%), and 3 are too large in size; the changes between them are 71% off (mark 50%), and 24 of 27 go the right way. This missed our marks. A search with twice the effort, from another seed, found a lower form, by over 0.02 J/m², in 3 of 34 films with an ending or moved ions that keep their phase. The largest gain was 0.09 J/m², or 8% of their mean surface energy. The records give the forms so found, but a film with no such start may have missed as much. With hydrogen on the faces, the levels depend on which of several nearly tied arrangements is lowest. In 33 of our first 94 watered films with several forms, those within 0.1 eV of each other differed by over 0.5 eV in the vacuum's step, and by up to 1.9 eV, or 30% of an ionisation energy. One-shot gaps are wider than self-consistent ones by 10% in TiO2, 32% in CeO2, and within 5% of them in our other compounds that had both."}], "members": [{"member": "bare", "note": "A film that we count as having left this phase is 0.08 J/m² lower in r²SCAN+rVV10.", "r²SCAN+rVV10": 7.86, "one-shot HSE06": 8.62, "HSE06": 8.6}, {"member": "1 × (H2O taken up) on each face", "note": "A film that we count as having left this phase is 0.30 J/m² lower in r²SCAN+rVV10. Any faces with which it leaves its phase are passed over, so its faces needn't be those that it has at other thicknesses. The bare film that its change counts from is only metastable, 0.08 J/m² over one that has left the phase, in r²SCAN+rVV10.", "r²SCAN+rVV10": 7.65, "one-shot HSE06": 8.41, "HSE06": 8.42}, {"member": "2 × (H2O taken up) on each face", "note": "A film that we count as having left this phase is 0.31 J/m² lower in r²SCAN+rVV10. Any faces with which it leaves its phase are passed over, so its faces needn't be those that it has at other thicknesses. The bare film that its change counts from is only metastable, 0.08 J/m² over one that has left the phase, in r²SCAN+rVV10.", "r²SCAN+rVV10": 6.56, "one-shot HSE06": 7.32, "HSE06": 7.33}], "agreement": {"margin": 0.05, "all methods": {"on_each_member's_sign": {"agree": 3, "disagree": 0}, "on_each_pair's_order": {"agree": 3, "disagree": 0}}, "one-shot HSE06 against r²SCAN+rVV10": {"on_each_member's_sign": {"agree": 3, "disagree": 0}, "on_each_pair's_order": {"agree": 3, "disagree": 0}, "mean_difference": 0.76, "mean_absolute_difference_as_percent_of_the_mean_size": 10.3, "mean_absolute_difference_in_changes_between_members_as_percent_of_their_mean_size": 0.0}, "HSE06 against r²SCAN+rVV10": {"on_each_member's_sign": {"agree": 3, "disagree": 0}, "on_each_pair's_order": {"agree": 3, "disagree": 0}, "mean_difference": 0.76, "mean_absolute_difference_as_percent_of_the_mean_size": 10.3, "mean_absolute_difference_in_changes_between_members_as_percent_of_their_mean_size": 2.3}}}, {"quantity": "the mean surface stress, in N/m", "methods_and_checks": [{"for": ["bare"], "about": "Single points, in VASP unless another code is named, on r²SCAN+rVV10 structures that the learned potential PET-MAD searched, at 0 K with static nuclei. One-shot HSE06 is HSE06's energy and levels on r²SCAN+rVV10's orbitals, without self-consistency. It hasn't been checked against measurements. A search with twice the effort, from another seed, found a lower form, by over 0.02 J/m², in 0 of 40 bare films that keep their phase. The largest gain was 0.00 J/m², or 0% of their mean surface energy. The records give the forms so found, but a film with no such start may have missed as much."}, {"for": ["1 × (H2O taken up) on each face", "2 × (H2O taken up) on each face"], "about": "Single points, in VASP unless another code is named, on r²SCAN+rVV10 structures that the learned potential PET-MAD searched, at 0 K with static nuclei. One-shot HSE06 is HSE06's energy and levels on r²SCAN+rVV10's orbitals, without self-consistency. It hasn't been checked against measurements. A search with twice the effort, from another seed, found a lower form, by over 0.02 J/m², in 3 of 34 films with an ending or moved ions that keep their phase. The largest gain was 0.09 J/m², or 8% of their mean surface energy. The records give the forms so found, but a film with no such start may have missed as much."}], "members": [{"member": "bare", "note": "A film that we count as having left this phase is 0.08 J/m² lower in r²SCAN+rVV10.", "r²SCAN+rVV10": 2.14}, {"member": "1 × (H2O taken up) on each face", "note": "A film that we count as having left this phase is 0.30 J/m² lower in r²SCAN+rVV10. Any faces with which it leaves its phase are passed over, so its faces needn't be those that it has at other thicknesses. The bare film that its change counts from is only metastable, 0.08 J/m² over one that has left the phase, in r²SCAN+rVV10.", "r²SCAN+rVV10": 0.08}, {"member": "2 × (H2O taken up) on each face", "note": "A film that we count as having left this phase is 0.31 J/m² lower in r²SCAN+rVV10. Any faces with which it leaves its phase are passed over, so its faces needn't be those that it has at other thicknesses. The bare film that its change counts from is only metastable, 0.08 J/m² over one that has left the phase, in r²SCAN+rVV10.", "r²SCAN+rVV10": 0.16}]}, {"quantity": "the mean surface energy of its two faces, against free H2O at 0 K, in J/m²", "methods_and_checks": ["Single points, in VASP unless another code is named, on r²SCAN+rVV10 structures that the learned potential PET-MAD searched, at 0 K with static nuclei. One-shot HSE06 is HSE06's energy and levels on r²SCAN+rVV10's orbitals, without self-consistency. r²SCAN+rVV10's adsorption energies of water, with no vibrations, against 10 heats measured on oxides' powders: 39% off on average (our mark is 25%), and 10 are too large in size; the changes between them are 59% off (mark 50%), and 26 of 33 go the right way. This missed our marks. r²SCAN+rVV10's adsorption energies of water and ammonia, with no vibrations, against 6 from thermal desorption off single faces of TiO2 and MgO: 24% off on average (our mark is 25%), and 5 are too large in size; the changes between them are 40% off (mark 50%), and 6 of 6 go the right way. This met our marks. r²SCAN+rVV10's surface energies with water, against 7 measured on powders: 62% off on average (our mark is 25%), and 0 are too large in size; the changes between them are 92% off (mark 50%), and 13 of 17 go the right way. This missed our marks. A search with twice the effort, from another seed, found a lower form, by over 0.02 J/m², in 3 of 34 films with an ending or moved ions that keep their phase. The largest gain was 0.09 J/m², or 8% of their mean surface energy. The records give the forms so found, but a film with no such start may have missed as much."], "members": [{"member": "1 × (H2O taken up) on each face", "note": "A film that we count as having left this phase is 0.30 J/m² lower in r²SCAN+rVV10. Any faces with which it leaves its phase are passed over, so its faces needn't be those that it has at other thicknesses. The bare film that its change counts from is only metastable, 0.08 J/m² over one that has left the phase, in r²SCAN+rVV10.", "r²SCAN+rVV10": 0.599, "r²SCAN": 0.526, "PBEsol": 0.391, "LDA": 0.255, "one-shot HSE06": 0.574, "HSE06": 0.564}, {"member": "2 × (H2O taken up) on each face", "note": "A film that we count as having left this phase is 0.31 J/m² lower in r²SCAN+rVV10. Any faces with which it leaves its phase are passed over, so its faces needn't be those that it has at other thicknesses. The bare film that its change counts from is only metastable, 0.08 J/m² over one that has left the phase, in r²SCAN+rVV10.", "r²SCAN+rVV10": -0.073, "r²SCAN": -0.112, "PBEsol": -0.187, "LDA": -0.458, "one-shot HSE06": -0.015, "HSE06": -0.021}], "agreement": {"margin": 0.02, "all methods": {"on_each_member's_sign": {"agree": 1, "disagree": 0, "too_close_to_tell": 1}, "on_each_pair's_order": {"agree": 1, "disagree": 0}}, "r²SCAN against r²SCAN+rVV10": {"on_each_member's_sign": {"agree": 2, "disagree": 0}, "on_each_pair's_order": {"agree": 1, "disagree": 0}, "mean_difference": -0.056, "mean_absolute_difference_as_percent_of_the_mean_size": 16.7, "mean_absolute_difference_in_changes_between_members_as_percent_of_their_mean_size": 5.1}, "PBEsol against r²SCAN+rVV10": {"on_each_member's_sign": {"agree": 2, "disagree": 0}, "on_each_pair's_order": {"agree": 1, "disagree": 0}, "mean_difference": -0.161, "mean_absolute_difference_as_percent_of_the_mean_size": 47.9, "mean_absolute_difference_in_changes_between_members_as_percent_of_their_mean_size": 14.0}, "LDA against r²SCAN+rVV10": {"on_each_member's_sign": {"agree": 2, "disagree": 0}, "on_each_pair's_order": {"agree": 1, "disagree": 0}, "mean_difference": -0.364, "mean_absolute_difference_as_percent_of_the_mean_size": 108.5, "mean_absolute_difference_in_changes_between_members_as_percent_of_their_mean_size": 6.1}, "one-shot HSE06 against r²SCAN+rVV10": {"on_each_member's_sign": {"agree": 1, "disagree": 0, "too_close_to_tell": 1}, "on_each_pair's_order": {"agree": 1, "disagree": 0}, "mean_difference": 0.0165, "mean_absolute_difference_as_percent_of_the_mean_size": 12.4, "mean_absolute_difference_in_changes_between_members_as_percent_of_their_mean_size": 12.4}, "HSE06 against r²SCAN+rVV10": {"on_each_member's_sign": {"agree": 2, "disagree": 0}, "on_each_pair's_order": {"agree": 1, "disagree": 0}, "mean_difference": 0.0085, "mean_absolute_difference_as_percent_of_the_mean_size": 12.9, "mean_absolute_difference_in_changes_between_members_as_percent_of_their_mean_size": 12.9}}}, {"quantity": "the film's energy over the compound's usual crystal, against free H2O at 0 K, in meV per cation", "methods_and_checks": ["Single points, in VASP unless another code is named, on r²SCAN+rVV10 structures that the learned potential PET-MAD searched, at 0 K with static nuclei. One-shot HSE06 is HSE06's energy and levels on r²SCAN+rVV10's orbitals, without self-consistency. r²SCAN+rVV10's adsorption energies of water, with no vibrations, against 10 heats measured on oxides' powders: 39% off on average (our mark is 25%), and 10 are too large in size; the changes between them are 59% off (mark 50%), and 26 of 33 go the right way. This missed our marks. r²SCAN+rVV10's adsorption energies of water and ammonia, with no vibrations, against 6 from thermal desorption off single faces of TiO2 and MgO: 24% off on average (our mark is 25%), and 5 are too large in size; the changes between them are 40% off (mark 50%), and 6 of 6 go the right way. This met our marks. r²SCAN+rVV10's surface energies with water, against 7 measured on powders: 62% off on average (our mark is 25%), and 0 are too large in size; the changes between them are 92% off (mark 50%), and 13 of 17 go the right way. This missed our marks. A search with twice the effort, from another seed, found a lower form, by over 0.02 J/m², in 3 of 34 films with an ending or moved ions that keep their phase. The largest gain was 0.09 J/m², or 8% of their mean surface energy. The records give the forms so found, but a film with no such start may have missed as much."], "members": [{"member": "1 × (H2O taken up) on each face", "note": "A film that we count as having left this phase is 0.30 J/m² lower in r²SCAN+rVV10. Any faces with which it leaves its phase are passed over, so its faces needn't be those that it has at other thicknesses. The bare film that its change counts from is only metastable, 0.08 J/m² over one that has left the phase, in r²SCAN+rVV10.", "r²SCAN+rVV10": 292.7, "r²SCAN": 248.3, "PBEsol": 251.1, "LDA": 262.9, "one-shot HSE06": 236.0, "HSE06": 235.5}, {"member": "2 × (H2O taken up) on each face", "note": "A film that we count as having left this phase is 0.31 J/m² lower in r²SCAN+rVV10. Any faces with which it leaves its phase are passed over, so its faces needn't be those that it has at other thicknesses. The bare film that its change counts from is only metastable, 0.08 J/m² over one that has left the phase, in r²SCAN+rVV10.", "r²SCAN+rVV10": 112.5, "r²SCAN": 77.4, "PBEsol": 95.9, "LDA": 71.7, "one-shot HSE06": 78.1, "HSE06": 78.6}], "agreement": {"margin": 3.0, "all methods": {"on_each_member's_sign": {"agree": 2, "disagree": 0}, "on_each_pair's_order": {"agree": 1, "disagree": 0}}, "r²SCAN against r²SCAN+rVV10": {"on_each_member's_sign": {"agree": 2, "disagree": 0}, "on_each_pair's_order": {"agree": 1, "disagree": 0}, "mean_difference": -39.7, "mean_absolute_difference_as_percent_of_the_mean_size": 19.6, "mean_absolute_difference_in_changes_between_members_as_percent_of_their_mean_size": 5.2}, "PBEsol against r²SCAN+rVV10": {"on_each_member's_sign": {"agree": 2, "disagree": 0}, "on_each_pair's_order": {"agree": 1, "disagree": 0}, "mean_difference": -29.1, "mean_absolute_difference_as_percent_of_the_mean_size": 14.4, "mean_absolute_difference_in_changes_between_members_as_percent_of_their_mean_size": 13.9}, "LDA against r²SCAN+rVV10": {"on_each_member's_sign": {"agree": 2, "disagree": 0}, "on_each_pair's_order": {"agree": 1, "disagree": 0}, "mean_difference": -35.3, "mean_absolute_difference_as_percent_of_the_mean_size": 17.4, "mean_absolute_difference_in_changes_between_members_as_percent_of_their_mean_size": 6.1}, "one-shot HSE06 against r²SCAN+rVV10": {"on_each_member's_sign": {"agree": 2, "disagree": 0}, "on_each_pair's_order": {"agree": 1, "disagree": 0}, "mean_difference": -45.5, "mean_absolute_difference_as_percent_of_the_mean_size": 22.5, "mean_absolute_difference_in_changes_between_members_as_percent_of_their_mean_size": 12.4}, "HSE06 against r²SCAN+rVV10": {"on_each_member's_sign": {"agree": 2, "disagree": 0}, "on_each_pair's_order": {"agree": 1, "disagree": 0}, "mean_difference": -45.5, "mean_absolute_difference_as_percent_of_the_mean_size": 22.5, "mean_absolute_difference_in_changes_between_members_as_percent_of_their_mean_size": 12.9}}}, {"quantity": "the energy of the change from the bare film, against free H2O at 0 K, in eV for each (H2O taken up)", "methods_and_checks": ["Single points, in VASP unless another code is named, on r²SCAN+rVV10 structures that the learned potential PET-MAD searched, at 0 K with static nuclei. One-shot HSE06 is HSE06's energy and levels on r²SCAN+rVV10's orbitals, without self-consistency. r²SCAN+rVV10's adsorption energies of water, with no vibrations, against 10 heats measured on oxides' powders: 39% off on average (our mark is 25%), and 10 are too large in size; the changes between them are 59% off (mark 50%), and 26 of 33 go the right way. This missed our marks. r²SCAN+rVV10's adsorption energies of water and ammonia, with no vibrations, against 6 from thermal desorption off single faces of TiO2 and MgO: 24% off on average (our mark is 25%), and 5 are too large in size; the changes between them are 40% off (mark 50%), and 6 of 6 go the right way. This met our marks. r²SCAN+rVV10's surface energies with water, against 7 measured on powders: 62% off on average (our mark is 25%), and 0 are too large in size; the changes between them are 92% off (mark 50%), and 13 of 17 go the right way. This missed our marks. A search with twice the effort, from another seed, found a lower form, by over 0.02 J/m², in 3 of 34 films with an ending or moved ions that keep their phase. The largest gain was 0.09 J/m², or 8% of their mean surface energy. The records give the forms so found, but a film with no such start may have missed as much."], "members": [{"member": "1 × (H2O taken up) on each face", "note": "A film that we count as having left this phase is 0.30 J/m² lower in r²SCAN+rVV10. Any faces with which it leaves its phase are passed over, so its faces needn't be those that it has at other thicknesses. The bare film that its change counts from is only metastable, 0.08 J/m² over one that has left the phase, in r²SCAN+rVV10.", "r²SCAN+rVV10": -1.652, "r²SCAN": -1.444, "PBEsol": -1.5, "LDA": -2.045, "one-shot HSE06": -1.214, "HSE06": -1.223}, {"member": "2 × (H2O taken up) on each face", "note": "A film that we count as having left this phase is 0.31 J/m² lower in r²SCAN+rVV10. Any faces with which it leaves its phase are passed over, so its faces needn't be those that it has at other thicknesses. The bare film that its change counts from is only metastable, 0.08 J/m² over one that has left the phase, in r²SCAN+rVV10.", "r²SCAN+rVV10": -1.366, "r²SCAN": -1.235, "PBEsol": -1.216, "LDA": -1.596, "one-shot HSE06": -1.081, "HSE06": -1.082}], "agreement": {"margin": 0.03, "all methods": {"on_each_member's_sign": {"agree": 2, "disagree": 0}, "on_each_pair's_order": {"agree": 1, "disagree": 0}}, "r²SCAN against r²SCAN+rVV10": {"on_each_member's_sign": {"agree": 2, "disagree": 0}, "on_each_pair's_order": {"agree": 1, "disagree": 0}, "mean_difference": 0.169, "mean_absolute_difference_as_percent_of_the_mean_size": 11.2, "mean_absolute_difference_in_changes_between_members_as_percent_of_their_mean_size": 26.9}, "PBEsol against r²SCAN+rVV10": {"on_each_member's_sign": {"agree": 2, "disagree": 0}, "on_each_pair's_order": {"agree": 1, "disagree": 0}, "mean_difference": 0.151, "mean_absolute_difference_as_percent_of_the_mean_size": 10.0, "mean_absolute_difference_in_changes_between_members_as_percent_of_their_mean_size": 0.7}, "LDA against r²SCAN+rVV10": {"on_each_member's_sign": {"agree": 2, "disagree": 0}, "on_each_pair's_order": {"agree": 1, "disagree": 0}, "mean_difference": -0.311, "mean_absolute_difference_as_percent_of_the_mean_size": 20.6, "mean_absolute_difference_in_changes_between_members_as_percent_of_their_mean_size": 57.0}, "one-shot HSE06 against r²SCAN+rVV10": {"on_each_member's_sign": {"agree": 2, "disagree": 0}, "on_each_pair's_order": {"agree": 1, "disagree": 0}, "mean_difference": 0.362, "mean_absolute_difference_as_percent_of_the_mean_size": 24.0, "mean_absolute_difference_in_changes_between_members_as_percent_of_their_mean_size": 53.5}, "HSE06 against r²SCAN+rVV10": {"on_each_member's_sign": {"agree": 2, "disagree": 0}, "on_each_pair's_order": {"agree": 1, "disagree": 0}, "mean_difference": 0.356, "mean_absolute_difference_as_percent_of_the_mean_size": 23.6, "mean_absolute_difference_in_changes_between_members_as_percent_of_their_mean_size": 50.7}}}]}